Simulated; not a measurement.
{"formula": "Li4PdSbO6", "space_group": "C2", "property": "magnetic ordering temperature, exchange couplings and magnons", "method": {"name": "r²SCAN fit to collinear orders' energies, with a classical Monte Carlo", "program": "The DFT code and UppASD 6.0.2", "known_error": "On insulators in our tests, it came within a quarter of the measured ordering temperature for 8 of 17, and was mostly too high."}, "notes": ["These values belong to the calculated collinear order, which may well not be the real one, and another order would have others.", "The couplings are from the energies of collinear orders, with the relaxed crystal held. 10 runs were made, in cells of up to 24 atoms. The k-meshes have 84 to 108 points.", "They are fitted to E = −Σ J e·e over pairs of unit vectors, so a positive J favours parallel spins. There are 5 couplings, out to 6.7 Å, which take in those of longer bonds. They have as many terms as there are energies, so nothing tests the fit.", "The model leaves out anisotropy, which can hold a collinear order against a small gain.", "The Curie–Weiss temperature is much rougher than an ordering temperature, and can have the wrong sign where couplings compete.", "A coupling's neighbours are the number of such pairs that an atom of its first site has, on average.", "With the same couplings, quantum spins S would have mean-field and Curie–Weiss temperatures (S + 1)/S times as large as these classical ones.", "The values leave out spin–orbit coupling.", "The remaining notes are on the crystal's structure and ground state.", "r²SCAN can choose the wrong magnetic order, or give one to a crystal that really has none."], "caution": "Some of these results are doubtful; see the notes after them.", "values": {"neel_temperature_K": null, "mean_field_temperature_K": null, "curie_weiss_temperature_K": -15, "model_keeps_the_order": false, "magnon_bandwidth_meV": null, "mean_spins_with_what_they_induce_μB": {"Pd": 1.0}, "chief_couplings": [{"pair": "Pd–Pd", "distance_Å": 5.12, "neighbours": 2, "spins": "parallel", "J_meV": -0.04}, {"pair": "Pd–Pd", "distance_Å": 5.18, "neighbours": 2, "spins": "opposed", "J_meV": -0.28}, {"pair": "Pd–Pd", "distance_Å": 5.26, "neighbours": 4, "spins": "half opposed", "J_meV": 0.0}, {"pair": "Pd–Pd", "distance_Å": 6.02, "neighbours": 2, "spins": "opposed", "J_meV": -1.45}, {"pair": "Pd–Pd", "distance_Å": 6.74, "neighbours": 4, "spins": "half opposed", "J_meV": -0.1}]}, "structure": {"cell": {"a": 5.177, "b": 9.153, "c": 5.118, "beta": 108.44}, "sites": [["Li", "2a", 0, 0, 0], ["Li", "2a", 0, 0.3165, 0], ["Li", "2a", 0, 0.6631, 0], ["Li", "2b", 0, 0.1613, 0.5], ["Pd", "2b", 0, 0.8301, 0.5], ["Sb", "2b", 0, 0.4984, 0.5], ["O", "4c", 0.2311, 0.4927, 0.2589], ["O", "4c", 0.2353, 0.6498, 0.7403], ["O", "4c", 0.2448, 0.3394, 0.7259]], "relaxed_in": "r²SCAN", "starting_structure": "a calculated one from the Open Quantum Materials Database"}, "ground_state": {"method": "r²SCAN", "program": "dft", "energy_above_hull_meV_per_atom": 51, "magnetic_order": "antiferromagnetic"}, "notes_on_the_results": {"notes": ["All of one atom's couplings add up to: Pd +3.38 meV. In such a sum each counts as positive where it favours this order. In the model, parallel spins lie 3.7 meV per spin above this order, with the structure held.", "Cooled in UppASD, the model ends in a spiral or canted state, 0.03 meV per spin below this order. That gain is 1.8% of the cooled state's energy. In that state the Pd–Pd pairs at 6.74 Å that are parallel in this order have a mean cosine of −0.29, and the Pd–Pd pairs at 6.74 Å that are opposed in this order have a mean cosine of −0.36.", "In a classical Monte Carlo (UppASD) the cooled state orders at 5.3 K, against 13 K in mean field. Since that state isn't the collinear order that was calculated, neither of its temperatures is given as a value.", "The remaining notes are on the crystal's structure and ground state.", "Without a U, the gap in r²SCAN of a compound with moments on an open d shell can be several times too narrow."]}, "run_times": {"this_property": ["r²SCAN single point, 10 runs (24 atoms, spin-polarised): from 8 s to 67 s (both of those: 90 k-points) on 16 vCPUs, summing to 3.0 min.", "UppASD, classical Heisenberg Monte Carlo temperature scan with the model's ground state (2 spins and 14 couplings per cell, supercells of some thousands of spins): 42 s on 16 vCPUs (Intel Xeon).", "Together these used 59 vCPU-minutes."]}}